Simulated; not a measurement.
{"formula": "Na5Nd4Ge4O16F", "space_group": "I-4", "property": "second-order optical susceptibility", "method": {"name": "r²SCAN perturbation theory to third order, for the electrons at low frequency with the ions held", "program": "Our DFT code, with our own scripts for the figures over directions", "known_error": "In our tests on 17 crystals with gaps over 1.5 eV in r²SCAN, a main entry was typically 15% from the one measured with infrared light and at worst 3 times it, in NaNO₂, and small entries were far rougher."}, "notes": ["The response has local fields but no excitons, and keeps r²SCAN's own gap, which is about 4.6 eV on its k-mesh, though a mesh can miss the band edges.", "d is half of χ⁽²⁾, in Voigt's notation with x, y and z along a, b and c. Symmetry, and Kleinman's at low frequency, gives the entries that aren't listed, and all change sign in the inverted crystal.", "A powder's d is Kurtz and Perry's root mean square over orientations, which ignores phase matching. The largest d is a size, without its sign.", "The tests that give the known error had no compound of Nd.", "The remaining notes are on the crystal's structure and ground state.", "Nd is calculated as trivalent, with its 4f electrons held in the core, so their moment and levels are left out. Its PAW file is pslibrary's, regenerated with an added f projector that was set by agreement with VASP.", "The gap in r²SCAN is usually too narrow, but the 4f levels that are left out, above all Pr's and Tb's, can really lie inside a wide gap, and make the real one narrower still."], "values": {"powder_d_pm_per_V": 0.27, "largest_d_with_pump_and_harmonic_polarised_alike_pm_per_V": 0.37, "light_polarised_for_that_d": "at θ = 55° from z and φ = −3° from x", "d_pm_per_V": {"d31": -0.32, "d14": 0.03}, "refractive_indices_for_light_polarised": {"across c": 1.776, "along c": 1.803}, "miller_ratio_pm_per_V": 0.026}, "structure": {"cell": {"a": 12.043, "c": 5.692}, "sites": [["Na", "2a", 0, 0, 0], ["Na", "8g", 0.0873, 0.3953, 0.4749], ["Nd", "8g", 0.1156, 0.8182, 0.4741], ["Ge", "8g", 0.1026, 0.2479, 0.9894], ["O", "8g", 0.0345, 0.2167, 0.7249], ["O", "8g", 0.0463, 0.1731, 0.2234], ["O", "8g", 0.1071, 0.3912, 0.0412], ["O", "8g", 0.2044, 0.7603, 0.078], ["F", "2b", 0, 0, 0.5]], "relaxed_in": "r²SCAN", "starting_structure": "a calculated one from the Materials Project"}, "ground_state": {"method": "r²SCAN", "program": "our DFT code", "energy_above_hull_meV_per_atom": 4, "magnetic_order_without_4f_moments": "none"}, "notes_on_the_results": {"notes": ["Miller's ratio is the powder's d over the cube of the mean linear susceptibility. The run bounds its own numerical error at 0.01 pm/V in an entry of d."]}, "run_times": {"this_property": ["Our DFT code, r²SCAN DFPT Raman tensors and χ⁽²⁾ with their ground state (30 atoms, 3×3×3 k-mesh, 4×4×4 k-mesh for the field's response in a reduced basis): 33 min on 16 vCPUs (Intel Xeon)."]}}